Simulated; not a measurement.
{"material": "amorphous Al₅₅Si₄₀B₅ oxide", "nominal_atomic_percent": {"Al": 20.37, "B": 1.85, "O": 62.96, "Si": 14.81}, "how_its_cells_were_made": "The learned potential PET-MAD-S 1.6 cooled 6 melts of about 99 atoms (starting temperature 3900 to 4400 K) at 110 to 120 K/ps, with its pressure corrected to DFT's, to 45% of their starting temperature, and then to 300 K in a few ps. VASP, in r²SCAN+rVV10 without spin, then relaxed each glass's atoms and volume at 0 K. Springs kept the hot anions from pairing. So fast a quench leaves more disorder than a real glass has, and the composition may really crystallise or unmix.", "cell": "Number 1 of 6. One cell's values scatter about the glass's.", "atoms_in_the_cell": {"Al": 20, "B": 2, "O": 63, "Si": 15}, "structure": {"method": "A learned potential's quench, last relaxed in r²SCAN+rVV10 by our DFT code.", "cubic_cell_side_angstrom": 10.801, "positions_angstrom": {"Al": [[2.33, 4.16, 7.6], [5.62, 9.02, 5.0], [4.48, 3.65, 5.02], [3.87, 6.48, 6.48], [6.19, 1.08, 6.3], [3.29, 5.11, 2.06], [10.32, 7.99, 8.73], [5.12, 2.5, 8.12], [0.04, 0.74, 2.87], [6.56, 9.45, 10.8], [1.11, 2.02, 9.58], [3.27, 7.67, 4.09], [4.94, 10.17, 2.58], [8.84, 5.75, 8.08], [1.2, 9.84, 5.71], [4.47, 7.7, 1.69], [6.14, 5.33, 7.28], [8.33, 7.48, 4.31], [7.95, 10.2, 4.2], [10.24, 2.9, 7.24]], "B": [[2.37, 10.37, 3.61], [0.86, 3.53, 2.7]], "O": [[1.03, 3.05, 7.99], [1.14, 7.83, 9.28], [6.95, 4.26, 1.86], [3.62, 7.19, 10.01], [7.74, 6.53, 0.92], [3.86, 4.33, 0.62], [3.3, 4.41, 3.7], [5.42, 2.99, 3.69], [7.68, 0.86, 5.44], [1.56, 5.36, 10.1], [6.19, 8.13, 9.74], [5.31, 6.21, 1.72], [6.5, 1.75, 1.61], [7.27, 6.39, 3.5], [0.78, 5.26, 6.04], [9.32, 1.57, 8.07], [3.01, 6.89, 2.36], [3.39, 0.07, 2.89], [0.34, 2.36, 2.39], [8.86, 8.91, 3.23], [0.82, 4.11, 3.92], [4.98, 5.12, 5.97], [2.59, 2.16, 10.46], [10.5, 10.35, 1.68], [2.77, 3.77, 5.93], [5.13, 2.48, 6.23], [4.24, 0.94, 8.14], [9.34, 0.62, 3.82], [2.59, 5.98, 7.84], [9.75, 2.72, 5.61], [10.05, 7.85, 1.04], [10.69, 10.75, 6.51], [6.26, 10.42, 3.67], [9.78, 6.77, 4.84], [2.24, 9.09, 4.12], [7.8, 2.52, 10.14], [5.09, 9.25, 1.06], [0.09, 3.13, 10.44], [5.23, 2.49, 10.13], [4.13, 9.06, 8.28], [0.85, 8.15, 6.11], [4.73, 8.5, 3.34], [3.71, 3.66, 8.66], [5.06, 6.63, 7.92], [0.61, 0.48, 9.07], [2.65, 10.36, 6.5], [10.18, 6.7, 7.48], [7.6, 6.12, 7.01], [1.48, 4.34, 1.68], [4.37, 7.92, 5.61], [9.18, 6.77, 9.59], [9.55, 9.51, 8.55], [8.01, 2.82, 3.65], [9.02, 3.95, 8.11], [2.66, 6.31, 5.05], [10.07, 5.28, 0.77], [1.26, 0.27, 4.06], [8.03, 9.49, 0.87], [6.82, 1.58, 7.88], [6.39, 0.24, 10.25], [6.49, 3.87, 8.23], [5.29, 10.34, 6.23], [7.38, 8.73, 5.18]], "Si": [[8.76, 1.89, 4.71], [3.76, 3.21, 10.31], [6.84, 5.84, 2.07], [9.38, 9.21, 1.66], [0.58, 4.48, 0.28], [10.23, 0.1, 8.05], [1.98, 4.78, 4.85], [4.82, 7.81, 9.01], [3.97, 10.4, 7.35], [0.08, 6.76, 5.99], [7.85, 2.72, 8.52], [6.68, 2.94, 2.74], [9.24, 6.61, 0.42], [2.21, 6.66, 9.33], [6.54, 1.71, 10.78]]}}, "density": {"method": "The volume that VASP's r²SCAN+rVV10 gave after the learned potential's quench.", "known_error": "It was 4% from the measured density (root mean square) in 45 oxide glasses and dense films.", "g_per_cm3": 2.62}, "thermal_conductivity": {"method": "Calculated by the harmonic theory of Allen and Feldman, in r²SCAN+rVV10 without spin, by our plane-wave PAW DFT code. That relaxed the cell's atoms again at its volume, to 0.003 eV/Å, and found its force constants by perturbation theory, at 500 eV and Γ. They were interpolated to 4×4×4 wavevectors, with the long-ranged forces of the Born charges. A mode's diffusivity sums its couplings to the others by the heat flux, and we gave that sum's delta function a Gaussian's standard deviation of 1.6 meV, which is four spacings of the lower half of the modes. The modes have Bose–Einstein statistics, and the structure is frozen at every temperature. Anharmonicity, the long free paths of sound waves, any electrons' heat and a film's interfaces are left out.", "known_error": "It usually reads low, and it failed its check on films. For about 55 bulk oxide glasses at room temperature, it gave a median 0.8 of the measured value, and 0.65 to 1.1 for eight in ten. About a quarter of those were measured as diffusivities, which we multiplied by our own heat capacities. For 19 oxide and nitride films the median was 0.8 too, but that range was 0.5 to 1.6, and it predicted the changes between one laboratory's films no better than assuming none. In–Zn and In–Ga–Zn oxides read 0.45 to 0.75, and no oxide of Hf or Zr could be checked. Other temperatures are nearly unchecked, and the cold values can be much lower still, as Si₃N₄'s was at 100 K.", "at_300_k_w_per_m_k": 1.03, "along_x_y_and_z_at_300_k_w_per_m_k": [1.06, 1.07, 0.96], "by_temperature_w_per_m_k": {"100 K": 0.452, "150 K": 0.664, "200 K": 0.823, "250 K": 0.941, "300 K": 1.03, "400 K": 1.15, "500 K": 1.22, "600 K": 1.26}}, "dielectric_response": {"method": "Perturbation theory in r²SCAN+rVV10 by our DFT code, on a shifted 2×2×2 mesh, with the ions' part from the harmonic modes at Γ. One soft mode can dominate that part in a cell.", "known_error": "These weren't themselves checked against measurements. In 356 oxide cells both constants were a median 2% above those of a method in VASP, whose static constant erred by about 25% against measured oxides. That one was 1.6 to 1.8 times too high for five of nine films with much La or Zr, and only 0.4 to 0.6 of the four highest measured constants, those of Nb₂O₅, SrTa₂O₆, LaLuO₃ and a bismuth borate.", "electronic_dielectric_constant": 2.44, "static_dielectric_constant": 5.9, "mean_born_charges_e": {"Al": 2.71, "B": 2.12, "O": -1.69, "Si": 3.21}}, "run_times": ["r²SCAN+rVV10 relaxation, perturbation theory with a field and Allen–Feldman sums in our DFT code (100 atoms): 378 s on 16 vCPUs (AMD EPYC)."]}